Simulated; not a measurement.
{"step": "Ru(Me-amd)2(CO)2* → Ru(Me-amd)(CO)2* + Me-amd*", "abbreviations": {"Me-amd": "N,N'-dimethylacetamidinate, C4H9N2"}, "face": "Ru(10-11)", "about": "Part of a network of reactions for the thermal atomic layer deposition of Ru on itself. The slab was cut from the crystal at rev-vdW-DF2's lattice (a = 2.711, c = 4.276 Å), and is 6.5 Å thick, with its lowest 50% of atoms held. In rev-vdW-DF2 its surface energy is 10% above that of the lowest face that was tried, (0001). In rev-vdW-DF2's tests of this slab with Cl, CO and an adatom, a finer k-mesh than the energies' moved an energy of adsorption by up to 0.02 eV (1.0%), a wider cell (where the site was the same) by 0.008 eV (0.4%), and more held layers by 0.09 eV (4.8%), where the percentages are of those energies' mean size.", "method": "Plane-wave PAW DFT in our DFT code. rev-vdW-DF2 made the structures and vibrations, from starts that learned potentials proposed, and r²SCAN+rVV10, optB88-vdW and RPBE are single points on those structures. optB88-vdW is close kin to rev-vdW-DF2, so their agreement shows little, and RPBE has no dispersion, so it binds large fragments too weakly. A star marks what is adsorbed. Each fragment is alone in its cell on a clean face, where a film that grows is crowded and rough. Energies are electronic, with no zero-point energy unless they say so. The slab is Ru96, with its lowest 48 atoms held, in a cell of 1.59 nm² by 25 Å, with a dipole correction. Its k-mesh is 2×2 shifted for structures and 2×2 shifted for energies, which are extrapolated from a Gaussian smearing of 0.2 eV. Each energy had a search for lower electronic states. rev-vdW-DF2's also tested for a magnet, and the other methods have spin only where it found one. Wavenumbers are with the slab held still, so by the reduced mass the stretch of a bond to one of its atoms is too low, by up to about half where that atom is much the lighter. Reactants and products are each at their lowest found, and apart, from runs that aren't among those timed here. For a metal complex that any cycle doses, a whole silane, H2, O2, O3 and N2O, that is only among the forms in which it lands from the gas. Free molecules and solids were relaxed in rev-vdW-DF2 too, in cells and meshes of their own, and each method has one cutoff for them and the slab. Atoms count as bonded within 1.22 times the sum of their covalent radii plus 0.1 Å, and hollows of different stacking aren't told apart.", "search": "The learned potential PET-MAD began 32 scans, and refined the lowest, which it also tried at 24 other places. Another learned potential climbed from 32 copies of the lowest tops. DFT tried 3 of the lowest paths, and a lower one may exist. Moves between sites and conformers are taken to be faster than the step. One calculator jumped between all these structures, which is the likely cause of any warning on its trajectory's energy.", "known_errors": ["Against 15 barriers of small molecules on Ru, Rh, Ir and NiAl, derived from measurements (three are those of functionals that match molecular beams, one of them RPBE), the mean absolute error was 0.41 eV (46% of the mean size) in rev-vdW-DF2, 0.50 (55%) in r²SCAN+rVV10, 0.35 (39%) in optB88-vdW and 0.16 (18%) in RPBE. On average rev-vdW-DF2 put the 7 from the gas 0.56 eV (77%) too low, the 5 splittings on the surface 0.29 eV (31%) too low and the 3 recombinations 0.28 eV (22%) too high. In rev-vdW-DF2, 29 differences between them of over 0.2 eV (0.87 on average) were 58% off, and 86% had the right sign. So rev-vdW-DF2 missed our pass mark (0.2 eV and 25%, with differences under 50% off and 85% right in sign). RPBE met it. Trends between faces are barely tested. No measured case had a halogen, a precursor or a large ligand, or was on Mo or a silicide.", "In all 26 whole reactions that were checked against tabulated enthalpies (of metal halides, carbonyls and RuO₄), all four methods put the way from the gaseous precursor to the film too far uphill, by a mean 1.6 to 1.9 eV a molecule (47% to 57% of the mean size). Their spread doesn't show this error, and how it's shared among the steps is unknown.", "A random 162 steps were searched again on PET-MAD alone, about three times as hard and from another seed. In rev-vdW-DF2 its top was over 0.1 eV lower (about 14% of a typical barrier) in 24, and that much higher in 11. Only 10 of the lower ones were converged saddles that lead to the products, and those were at most 0.5 eV lower.", "As a test of the program alone, VASP made r²SCAN+rVV10 single points on the same structures for 1099 steps of smaller fragments without spin. Its barriers differed from our DFT code's by a mean 0.004 eV (0.6% of their mean size), and by at most 0.03."], "outcome": "The top is a saddle that was converged on DFT's forces, with a negative curvature along its mode. DFT relaxations from its two sides gave the structures before and after it. Those could stop at 0.05 eV/Å, so either may be a shelf and no true minimum.", "top_above_the_reactants_eV": {"rev-vdW-DF2": 0.22, "r²SCAN+rVV10": 0.21, "optB88-vdW": 0.23, "RPBE": 0.18, "range": "0.05 eV, 24% of their mean size (0.02 eV without RPBE)"}, "top_above_the_free_molecule_eV": {"rev-vdW-DF2": -5.15, "r²SCAN+rVV10": -5.95, "optB88-vdW": -4.98, "RPBE": -1.11, "range": "4.84 eV, 113% of their mean size (0.97 eV without RPBE)", "signs": "agree"}, "reaction_energy_eV": {"rev-vdW-DF2": -1.23, "r²SCAN+rVV10": -1.27, "optB88-vdW": -1.12, "RPBE": -1.43, "range": "0.31 eV, 25% of their mean size (0.15 eV without RPBE)", "signs": "agree"}, "rates": {"about": "By transition-state theory, at kT/h over the highest in free energy of the top and the two sides, with no tunnelling, diffusion or count of equivalent paths. Where two fragments meet, a constant is per site, and is to be multiplied by both coverages. The adsorbate's atoms vibrate harmonically on a rigid slab, with imaginary modes and those under 50 cm⁻¹ raised to that, which understates the entropy of what is loosely bound.", "°C": [200, 300, 400], "forward": {"rev-vdW-DF2_zero_point_change_to_the_top_eV": -0.03, "rev-vdW-DF2_prefactor_over_the_top_at_300_°C_per_s": "1.5e+13", "log10_rate_constant_per_s": {"rev-vdW-DF2": [11.0, 11.4, 11.7], "r²SCAN+rVV10": [11.2, 11.5, 11.8], "optB88-vdW": [11.0, 11.4, 11.7], "RPBE": [11.5, 11.8, 12.0], "range": [0.5, 0.4, 0.3], "range_without_RPBE": [0.2, 0.1, 0.1]}}, "backward": {"rev-vdW-DF2_zero_point_change_to_the_top_eV": 0.0, "rev-vdW-DF2_prefactor_over_the_top_at_300_°C_per_s": "8.0e+12", "log10_rate_constant_per_s": {"rev-vdW-DF2": [-2.6, 0.1, 2.0], "r²SCAN+rVV10": [-2.9, -0.2, 1.8], "optB88-vdW": [-1.5, 1.0, 2.8], "RPBE": [-4.3, -1.3, 0.8], "range": [2.8, 2.3, 2.0], "range_without_RPBE": [1.4, 1.2, 1.0]}}, "from_the_gas": {"about": "Of an ideal gas that is trapped at every collision, and then either leaves or takes this step, on 15 sites a nm².", "collisions_per_site_and_s_at_10_Pa": [4500.0, 4100.0, 3700.0], "log10_chance_per_collision": {"rev-vdW-DF2": [0.0, 0.0, 0.0], "r²SCAN+rVV10": [0.0, 0.0, 0.0], "optB88-vdW": [0.0, 0.0, 0.0], "RPBE": [-0.1, -1.4, -2.9], "range": [0.1, 1.4, 2.9], "range_without_RPBE": [0.0, 0.0, 0.0]}}}, "in_rev-vdW-DF2": {"apart": {"Ru(Me-amd)2(CO)2*": "Ru to 4 Ru; N to 1 Ru (×3); C to 1 Ru (×2); N to 2 Ru", "Ru(Me-amd)(CO)2*": "Ru to 4 Ru; N to 1 Ru (×2); C to 1 Ru (×3)", "Me-amd*": "N to 2 Ru (×2); C to 2 Ru"}, "along_the_path": {"before": {"eV_against_the_top_on_the_structures_mesh": -0.24, "parting_Ru1–N27_Å": 2.17, "bonded": "Ru to 4 Ru; N to 1 Ru (×3); C to 1 Ru (×2); N to 2 Ru"}, "top": {"eV_against_the_top_on_the_structures_mesh": 0.0, "parting_Ru1–N27_Å": 2.71, "bonded": "Ru to 4 Ru; N to 1 Ru (×3); C to 1 Ru (×2); N to 2 Ru"}, "after": {"eV_against_the_top_on_the_structures_mesh": -0.45, "parting_Ru1–N27_Å": 3.68, "bonded": "Ru to 4 Ru; N to 1 Ru (×2); C to 1 Ru (×2); N to 2 Ru (×2); H to 1 Ru; O to 1 Ru"}}, "at_the_top": {"bonds_to_the_slab_Å": {"Ru1–Ru(s)": [2.74, 2.75, 2.81, 2.84], "N6–Ru(s)": [2.09], "C7–Ru(s)": [2.25], "N12–Ru(s)": [2.07, 2.11], "N21–Ru(s)": [2.11], "N27–Ru(s)": [2.05], "C34–Ru(s)": [2.03]}, "own_bonds_Å": {"Ru1–N6": 2.09, "C2–N6": 1.47, "N6–C7": 1.47, "C7–C8": 1.53, "C7–N12": 1.46, "N12–C13": 1.48, "C17–N21": 1.46, "N21–C22": 1.33, "C22–C23": 1.51, "C22–N27": 1.36, "N27–C28": 1.47, "Ru1–C32": 1.87, "C32–O33": 1.17, "Ru1–C34": 1.95, "C34–O35": 1.24}, "bader_charge_e": -1.31, "bader_charges_e": {"Ru1": 0.62, "C2": 0.3, "N6": -0.93, "C7": 0.46, "C8": 0.01, "N12": -0.97, "C13": 0.3, "C17": 0.31, "N21": -1.08, "C22": 0.99, "C23": 0.01, "N27": -1.05, "C28": 0.29, "C32": 0.8, "O33": -1.14, "C34": 0.53, "O35": -1.11}, "work_function_eV": {"clean": 5.2, "with_it": 4.25}, "d_band_centre_of_the_bonded_atoms_when_clean_eV": -1.38, "largest_move_of_a_slab_atom_Å": 0.12, "wavenumbers_cm-1": "120i 21 51 61 69 80 98 108 116 126 135 139 169 175 194 204 209 213 218 248 256 258 270 290 295 325 333 345 354 356 376 385 392 441 442 447 477 492 514 517 528 551 562 617 631 720 802 851 945 983 995 998 1013 1023 1043 1062 1064 1070 1070 1090 1112 1115 1122 1123 1166 1312 1336 1347 1349 1366 1372 1380 1384 1400 1408 1411 1415 1419 1425 1427 1436 1438 1448 1458 1465 1476 1874 2637 2850 2867 2895 2914 2924 2936 2937 2947 2976 2979 2984 3006 3007 3024 3034 3044 3077", "structure_Å": "Ru1 0.00 0.00 1.89; C2 2.95 0.02 2.53; H3 2.77 -1.06 2.43; H4 3.99 0.26 2.17; H5 2.94 0.27 3.61; N6 1.93 0.79 1.80; C7 2.20 2.23 1.75; C8 3.07 2.79 2.87; H9 3.17 3.88 2.75; H10 4.09 2.38 2.83; H11 2.65 2.57 3.87; N12 0.95 2.97 1.57; C13 0.34 3.53 2.79; H14 1.00 4.29 3.26; H15 -0.59 4.03 2.51; H16 0.13 2.73 3.52; C17 -3.24 3.70 2.64; H18 -2.83 3.69 3.66; H19 -4.32 3.92 2.70; H20 -2.77 4.53 2.08; N21 -2.99 2.45 1.93; C22 -3.06 1.32 2.63; C23 -3.53 1.35 4.07; H24 -3.91 0.38 4.39; H25 -2.70 1.61 4.74; H26 -4.33 2.09 4.20; N27 -2.71 0.14 2.06; C28 -3.09 -1.11 2.74; H29 -2.73 -1.96 2.13; H30 -2.61 -1.21 3.72; H31 -4.18 -1.18 2.85; C32 -0.18 0.03 3.74; O33 -0.27 0.03 4.91; C34 0.42 -1.89 1.64; O35 0.78 -2.95 2.16; Ru(s) 1.69 0.45 -0.24; Ru(s) -0.13 -1.65 -0.30; Ru(s) -0.34 2.18 0.10; Ru(s) -2.15 0.04 0.08; Ru(s) 3.32 2.54 -0.18; Ru(s) 1.36 4.31 0.05; Ru(s) -2.98 2.53 -0.18"}}, "notes": ["Whatever has over nine atoms other than H is in a wider cell than the rest. Each energy is taken against its own cell's clean slab."], "run_times": ["a search for a fragment's poses with the learned potential PET-MAD (131 atoms): 1,609 s on 16 vCPUs (AMD EPYC).", "a search for a step's saddles with the learned potential PET-MAD (131 atoms): 1,257 s on 16 vCPUs (Intel Xeon).", "rev-vdW-DF2 search for a saddle and its ends in our DFT code, with the learned potential PET-MAD choosing the steps, 2 runs (131 atoms): 911 to 4,322 s each on 16 vCPUs (AMD EPYC).", "rev-vdW-DF2 relaxation of a slab in our DFT code (96 atoms): 107 s on 16 vCPUs (Intel Xeon).", "rev-vdW-DF2 single point on a slab in our DFT code, with a search for lower electronic states, 3 runs (96 to 131 atoms): 45 to 983 s each on 16 vCPUs (AMD EPYC, Intel Xeon).", "r²SCAN+rVV10 single point on a slab in our DFT code, with a search for lower electronic states, 2 runs (96 to 131 atoms): 422 to 558 s each on 16 vCPUs (Intel Xeon).", "optB88-vdW single point on a slab in our DFT code, with a search for lower electronic states, 2 runs (96 to 131 atoms): 58 to 60 s each on 16 vCPUs (AMD EPYC).", "RPBE single point on a slab in our DFT code, with a search for lower electronic states, 2 runs (96 to 131 atoms): 39 to 53 s each on 16 vCPUs (AMD EPYC, Intel Xeon).", "searches for saddles and their ends with a learned potential, and not DFT (131 atoms): 24 s on one shared H100.", "rev-vdW-DF2 force constants of an adsorbate by finite differences in our DFT code, 6 runs (131 atoms): 1,193 to 5,369 s each on 16 vCPUs (AMD EPYC, Intel Xeon)."]}